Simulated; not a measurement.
{"formula": "Rb2HfF6", "space_group": "P-3m1", "property": "relaxed structure and formation energy", "method": {"name": "r²SCAN", "program": "dft", "known_error": "On oxides and halides in our tests, it missed measured formation enthalpies by 0.07 eV per atom and volumes by 1% on average. Its competing phases and elements may have used one too. Put on one zero, their energies agreed within 0.13 meV per atom in nine of ten, but about one magnetic run in fifty ended in another state."}, "notes": ["A learned potential took the relaxation's first steps, and DFT finished it. No distortion of lower symmetry was looked for, except any that an order of spins or orbitals brings, so the crystal may be unstable against one.", "The values with spin–orbit coupling rest on a further run, with no atom moved. All the others leave it out.", "The hull is built from a list of measured and predicted phases of these elements, in the same method. Most of those were relaxed by a learned potential and then loosely by DFT, which in a few left the potential's cell as it was.", "In our tests the cohesive energies of 22 transition metals missed by 0.4 eV per atom on average, and a compound carries its elements' errors in proportion.", "The formation energy is relative to bcc Rb, hcp Hf and F₂ molecules.", "The gap of a halide in r²SCAN is typically 25 to 35% too narrow, by our tests."], "structure": {"cell": {"a": 6.106, "c": 4.773}, "sites": [["Rb", "2d", "1/3", "2/3", 0.3032], ["Hf", "1a", 0, 0, 0], ["F", "6i", 0.1584, 0.8416, 0.7698]], "relaxed_in": "r²SCAN", "before_relaxation": {"source": "a measured one from the Crystallography Open Database", "space_group": "P-3m1", "cell": {"a": 6.134, "c": 4.815}, "sites": [["Rb", "2d", "1/3", "2/3", 0.309], ["Hf", "1a", 0, 0, 0], ["F", "6i", 0.167, 0.833, 0.794]]}}, "values": {"formation_energy_eV_per_atom": -3.701, "energy_above_hull_meV_per_atom": 0, "cohesive_energy_eV_per_atom": 5.16, "band_gap_eV": 8.18, "gap_is_direct": false, "least_direct_gap_eV": 8.2, "density_g_per_cm3": 4.99, "volume_Å3_per_atom": 17.12, "magnetic_order": "none", "formation_energy_with_spin_orbit_eV_per_atom": -3.699, "band_gap_with_spin_orbit_eV": 8.16, "least_direct_gap_with_spin_orbit_eV": 8.17, "dimensions_of_bonding": 3, "is_polar": false, "nearest_neighbours_Å": {"Hf–F": 2.0, "Rb–F": 2.89}, "neighbours": {"Rb": "12 F (3 at 2.89, 6 at 3.07 and 3 at 3.15 Å) [RbF₁₂ anticuboctahedron]", "Hf": "6 F at 2.00 Å [HfF₆ octahedron]", "F": "1 Hf at 2.00 Å and 4 Rb (1 at 2.89, 2 at 3.07 and 1 at 3.15 Å)"}, "shortest_distances_of_other_pairs_Å": {"Rb–Hf": 3.81, "Rb–Rb": 3.99}, "lowest_mixture_of_other_formulas": [{"formula": "Rb5Hf2F13", "space_group": "C2/m", "share_of_atoms": 0.741, "formation_energy_eV_per_atom": -3.618, "structure_is_by_analogy": true}, {"formula": "RbHfF5", "space_group": "Cmce", "share_of_atoms": 0.259, "formation_energy_eV_per_atom": -3.859, "structure_is_from": "the Materials Project"}], "energy_above_that_mixture_meV_per_atom": -20}, "measured": ["Measured at an unlisted temperature: a = 6.134 Å and c = 4.815 Å (Bode and Teufer, Zeitschrift für anorganische und allgemeine Chemie 283, 18, 1956; COD 1534288). The relaxed volume is 1.8% smaller. In the measured cell, the relaxed fractional coordinates put every atom within 0.15 Å of its measured place.", "Measured: volume 17.43 Å³/atom (diffraction)."], "notes_on_the_results": {"notes": ["Another structure of this formula, one built by analogy with a form of K₂HfF₆, in space group C2/c, lies 5 meV per atom above the crystal, which counts as a tie, and its volume is about 8% smaller.", "The relaxed crystal is itself among the listed phases, one from the Materials Project, and the Materials Project or the COD lists a sample in its space group.", "No moments survive from a start with parallel spins.", "The band gap is indirect, from a point near k = (0, 0.25, 0.32) to Γ. The least direct gap lies at Γ. Here k is in the reciprocal axes of the conventional cell."]}, "run_times": {"relaxation_and_ground_state": ["r²SCAN single point, 3 runs (9 atoms): from 6 s (80 k-points, spin-polarised) to 7 s (252 k-points) on 4 vCPUs (AMD EPYC), summing to 19 s.", "r²SCAN relaxation (9 atoms, 80 k-points, 5 steps): 8 s on 4 vCPUs (AMD EPYC).", "r²SCAN single point with band energies, 2 runs (9 atoms, 80 k-points): 6 s (bands at 15 k-points) and 11 s (bands at 69 k-points) on 4 vCPUs (AMD EPYC).", "r²SCAN+SOC single point with band energies (9 atoms, 48 k-points, bands at 10 k-points): 8 s on 4 vCPUs (AMD EPYC).", "Together these used 3.5 vCPU-minutes."]}}